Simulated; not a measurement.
{"step": "CH3OH* → CH3* + OH*", "face": "tetragonal WSi₂(112)", "about": "Part of a network of reactions for the thermal atomic layer deposition of WSi2 on itself. The slab was cut from the crystal at rev-vdW-DF2's lattice (a = 3.226, c = 7.858 Å), and is 8.4 Å thick, with its lowest 57% of atoms held and Si outermost. In rev-vdW-DF2 it had the lowest surface energy of 19 endings of 9 low-index faces that aren't polar, each in its smallest cell, at chemical potentials midway between those of the film's equilibria with its two neighbouring solids. In rev-vdW-DF2's tests of this slab with Cl, CO and an adatom, a finer k-mesh than the energies' moved an energy of adsorption by up to 0.005 eV (0.3%), a wider cell (where the site was the same) by 0.04 eV (2.4%), and more held layers by 0.09 eV (5.5%), where the percentages are of those energies' mean size. Its outer atoms shift off their symmetric places, in patterns that lie within 0.02 eV a cell of one another. The film is taken to be this form of the crystal, though it may grow in another, or be amorphous.", "method": "Plane-wave PAW DFT in our DFT code. rev-vdW-DF2 made the structures and vibrations, from starts that learned potentials proposed, and r²SCAN+rVV10, optB88-vdW and RPBE are single points on those structures. optB88-vdW is close kin to rev-vdW-DF2, so their agreement shows little, and RPBE has no dispersion, so it binds large fragments too weakly. A star marks what is adsorbed. Each fragment is alone in its cell on a clean face, where a film that grows is crowded and rough. Energies are electronic, with no zero-point energy unless they say so. The slab is W24Si60, with its lowest 48 atoms held, in a cell of 1.24 nm² by 25 Å, with a dipole correction. Its k-mesh is 2×2 shifted for structures and 3×3 for energies, which are extrapolated from a Gaussian smearing of 0.2 eV. Each energy had a search for lower electronic states. rev-vdW-DF2's also tested for a magnet, and the other methods have spin only where it found one. Wavenumbers are with the slab held still, so by the reduced mass the stretch of a bond to one of its atoms is too low, by up to about half where that atom is much the lighter. Reactants and products are each at their lowest found, and apart, from runs that aren't among those timed here. Free molecules and solids were relaxed in rev-vdW-DF2 too, in cells and meshes of their own, and each method has one cutoff for them and the slab. Atoms count as bonded within 1.22 times the sum of their covalent radii plus 0.1 Å, and hollows of different stacking aren't told apart.", "search": "The learned potential PET-MAD began 18 scans and 40 guesses with the bonds half made, and refined the lowest, which it also tried at 24 other places. Another learned potential climbed from 32 copies of the lowest tops. DFT tried 3 of the lowest paths, and a lower one may exist. Moves between sites and conformers are taken to be faster than the step. One calculator jumped between all these structures, which is the likely cause of any warning on its trajectory's energy.", "known_errors": ["Against 15 barriers of small molecules on Ru, Rh, Ir and NiAl, derived from measurements (three are those of functionals that match molecular beams, one of them RPBE), the mean absolute error was 0.41 eV (46% of the mean size) in rev-vdW-DF2, 0.50 (55%) in r²SCAN+rVV10, 0.35 (39%) in optB88-vdW and 0.16 (18%) in RPBE. On average rev-vdW-DF2 put the 7 from the gas 0.56 eV (77%) too low, the 5 splittings on the surface 0.29 eV (31%) too low and the 3 recombinations 0.28 eV (22%) too high. In rev-vdW-DF2, 29 differences between them of over 0.2 eV (0.87 on average) were 58% off, and 86% had the right sign. So rev-vdW-DF2 missed our pass mark (0.2 eV and 25%, with differences under 50% off and 85% right in sign). RPBE met it. Trends between faces are barely tested. No measured case had a halogen, a precursor or a large ligand, or was on Mo or a silicide.", "A random 162 steps were searched again on PET-MAD alone, about three times as hard and from another seed. In rev-vdW-DF2 its top was over 0.1 eV lower (about 14% of a typical barrier) in 24, and that much higher in 11. Only 10 of the lower ones were converged saddles that lead to the products, and those were at most 0.5 eV lower.", "As a test of the program alone, VASP made r²SCAN+rVV10 single points on the same structures for 1099 steps of smaller fragments without spin. Its barriers differed from our DFT code's by a mean 0.004 eV (0.6% of their mean size), and by at most 0.03."], "outcome": "The top is a saddle that was converged on DFT's forces, with a negative curvature along its mode. DFT relaxations from its two sides gave the structures before and after it. Those could stop at 0.05 eV/Å, so either may be a shelf and no true minimum.", "top_above_the_reactants_eV": {"rev-vdW-DF2": 0.83, "r²SCAN+rVV10": 0.8, "optB88-vdW": 0.74, "RPBE": 0.79, "range": "0.09 eV, 11% of their mean size (0.09 eV without RPBE)"}, "top_above_the_free_molecule_eV": {"rev-vdW-DF2": 0.12, "r²SCAN+rVV10": -0.07, "optB88-vdW": 0.03, "RPBE": 0.58, "range": "0.65 eV, 325% of their mean size (0.19 eV without RPBE)", "signs": "differ"}, "reaction_energy_eV": {"rev-vdW-DF2": -2.29, "r²SCAN+rVV10": -2.47, "optB88-vdW": -2.35, "RPBE": -2.39, "range": "0.18 eV, 8% of their mean size (0.18 eV without RPBE)", "signs": "agree"}, "rates": {"about": "By transition-state theory, at kT/h over the highest in free energy of the top and the two sides, with no tunnelling, diffusion or count of equivalent paths. Where two fragments meet, a constant is per site, and is to be multiplied by both coverages. The adsorbate's atoms vibrate harmonically on a rigid slab, with imaginary modes and those under 50 cm⁻¹ raised to that, which understates the entropy of what is loosely bound.", "°C": [200, 300, 400], "forward": {"rev-vdW-DF2_zero_point_change_to_the_top_eV": -0.17, "rev-vdW-DF2_prefactor_over_the_top_at_300_°C_per_s": "1.5e+13", "log10_rate_constant_per_s": {"rev-vdW-DF2": [5.9, 7.3, 8.3], "r²SCAN+rVV10": [6.3, 7.6, 8.6], "optB88-vdW": [6.9, 8.1, 9.0], "RPBE": [6.4, 7.7, 8.6], "range": [1.0, 0.8, 0.7], "range_without_RPBE": [1.0, 0.8, 0.7]}}, "backward": {"rev-vdW-DF2_zero_point_change_to_the_top_eV": -0.07, "rev-vdW-DF2_prefactor_over_the_top_at_300_°C_per_s": "2.6e+13", "log10_rate_constant_per_s": {"rev-vdW-DF2": [-19.2, -13.4, -9.4], "r²SCAN+rVV10": [-20.7, -14.7, -10.4], "optB88-vdW": [-18.9, -13.2, -9.1], "RPBE": [-19.8, -13.9, -9.8], "range": [1.8, 1.5, 1.3], "range_without_RPBE": [1.8, 1.5, 1.3]}}, "from_the_gas": {"about": "Of an ideal gas that is trapped at every collision, and then either leaves or takes this step, on 15 sites a nm².", "collisions_per_site_and_s_at_10_Pa": [14000.0, 13000.0, 12000.0], "log10_chance_per_collision": {"rev-vdW-DF2": [-3.4, -3.1, -2.9], "r²SCAN+rVV10": [-1.4, -1.5, -1.5], "optB88-vdW": [-2.4, -2.3, -2.2], "RPBE": [-8.3, -7.2, -6.4], "range": [6.9, 5.7, 4.9], "range_without_RPBE": [2.0, 1.6, 1.4]}}}, "in_rev-vdW-DF2": {"apart": {"CH3OH*": "O to 1 Si", "CH3*": "C to 1 Si", "OH*": "O to 1 Si"}, "along_the_path": {"before": {"eV_against_the_top_on_the_structures_mesh": -0.84, "parting_C1–O5_Å": 1.47, "bonded": "O to 1 Si"}, "top": {"eV_against_the_top_on_the_structures_mesh": 0.0, "parting_C1–O5_Å": 2.19, "bonded": "O to 1 Si"}, "after": {"eV_against_the_top_on_the_structures_mesh": -3.11, "parting_C1–O5_Å": 4.48, "bonded": "C to 1 Si; O to 1 Si"}}, "at_the_top": {"bonds_to_the_slab_Å": {"O5–Si(s)": [1.72]}, "own_bonds_Å": {"C1–H2": 1.09, "C1–H3": 1.09, "C1–H4": 1.08, "O5–H6": 0.98}, "bader_charge_e": -0.6, "bader_charges_e": {"C1": -0.01, "H2": 0.05, "H3": 0.05, "H4": 0.05, "O5": -1.3, "H6": 0.56}, "work_function_eV": {"clean": 4.63, "with_it": 4.25}, "moment_of_the_cell_μB": 0.66, "largest_move_of_a_slab_atom_Å": 0.08, "wavenumbers_cm-1": "226i 56 89 151 154 155 291 466 546 583 823 853 1349 1354 3023 3203 3222 3605", "structure_Å": "C1 0.00 0.00 2.65; H2 0.17 0.22 3.70; H3 -0.84 0.45 2.13; H4 0.50 -0.85 2.19; O5 1.50 1.34 1.78; H6 1.57 2.22 2.21; Si(s) 1.60 1.41 0.06"}}, "notes": ["The top's structure and vibrations were found without spin. Its single point has spin, which lowers it by 0.08 eV in rev-vdW-DF2.", "No barrier was sought between the gas and its adsorbed state."], "doubts": ["Some of these results are doubtful; see the notes after them."], "notes_on_the_results": {"doubts": ["The top has a force of 0.49 eV/Å in the run that gave its energy."]}, "run_times": ["a search for a fragment's poses with the learned potential PET-MAD (90 atoms): 161 s on 16 vCPUs (AMD EPYC).", "a search for a step's saddles with the learned potential PET-MAD (90 atoms): 919 s on 16 vCPUs (AMD EPYC).", "rev-vdW-DF2 search for a saddle and its ends in our DFT code, with the learned potential PET-MAD choosing the steps, 3 runs (90 atoms): 366 to 3,978 s each on 16 vCPUs (AMD EPYC).", "rev-vdW-DF2 relaxation of a slab in our DFT code (84 atoms): 26 s on 16 vCPUs (AMD EPYC).", "rev-vdW-DF2 single point on a slab in our DFT code, with a search for lower electronic states, 3 runs (84 to 90 atoms): 16 to 250 s each on 16 vCPUs (AMD EPYC).", "r²SCAN+rVV10 single point on a slab in our DFT code, with a search for lower electronic states, 2 runs (84 to 90 atoms): 82 to 239 s each on 16 vCPUs (AMD EPYC).", "optB88-vdW single point on a slab in our DFT code, with a search for lower electronic states, 2 runs (84 to 90 atoms): 29 to 151 s each on 16 vCPUs (AMD EPYC).", "RPBE single point on a slab in our DFT code, with a search for lower electronic states, 2 runs (84 to 90 atoms): 19 to 115 s each on 16 vCPUs (AMD EPYC).", "searches for saddles and their ends with a learned potential, and not DFT (90 atoms): 38 s on one shared H100.", "rev-vdW-DF2 force constants of an adsorbate by finite differences in our DFT code (90 atoms): 510 s on 16 vCPUs (AMD EPYC)."]}